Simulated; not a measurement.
{"formula": "K4SrP2S8", "space_group": "Ibam", "property": "spin–orbit splittings at the band edges", "method": {"name": "r²SCAN with spin–orbit coupling", "program": "dft", "known_error": "In our tests on 11 semiconductors with no atom heavier than tellurium, r²SCAN's split-off energies were typically 5% under the measured ones (in Carrier and Wei, arXiv:cond-mat/0403409), while its gaps are usually too narrow, and its spin splittings have had only one test against measurement (Sakano et al., arXiv:1205.3005)."}, "notes": ["The bands, and so the gap, were made self-consistent with spin–orbit coupling, with no atom moved.", "The crystal has an inversion, which with time reversal keeps every level twofold, so no band's spins are split.", "Coordinates of k are in the reciprocal axes of the conventional cell.", "The remaining notes are on the crystal's structure and ground state.", "The gap in r²SCAN+rVV10 is typically 20 to 30% too narrow, by our tests."], "values": {"r²SCAN_gap_without_the_coupling_eV": 3.32, "r²SCAN_gap_with_the_coupling_eV": 3.32, "valence_top_at": "near k = (0, 0.67, 0)", "conduction_bottom_at": "Γ", "valence_spin_splitting_meV": 0, "valence_spin_splitting_coefficient_α_eV_Å": 0, "conduction_spin_splitting_meV": 0, "conduction_spin_splitting_coefficient_α_eV_Å": 0}, "structure": {"cell": {"a": 8.764, "b": 18.059, "c": 9.697}, "sites": [["K", "8g", 0, 0.244, 0.25], ["K", "8j", 0.1246, 0.4179, 0], ["Sr", "4a", 0, 0, 0.25], ["P", "8j", 0.207, 0.1298, 0], ["S", "8j", 0.0233, 0.8932, 0], ["S", "8j", 0.2468, 0.2405, 0], ["S", "16k", 0.1987, 0.4185, 0.3299]], "relaxed_in": "r²SCAN+rVV10", "starting_structure": "a guess, made by putting other elements into another crystal's structure, and relaxing or resizing it with learned potentials"}, "ground_state": {"method": "r²SCAN+rVV10", "program": "dft", "energy_above_hull_meV_per_atom": 0, "magnetic_order": "none"}, "notes_on_the_results": {"notes": ["Without the coupling, neither edge is a threefold level that lies clear of the other bands, so no split-off energy is given."]}, "run_times": {"this_property": ["r²SCAN single point (30 atoms, 16 k-points): 11 s on 4 vCPUs (Intel Xeon).", "r²SCAN single point (30 atoms, 48 k-points): 10 s on 16 vCPUs (Intel Xeon).", "r²SCAN single point with band energies, 3 runs (30 atoms, 16 k-points): from 12 s (bands at 8 k-points) to 29 s (bands at 46 k-points) on 16 vCPUs (Intel Xeon), summing to 62 s.", "r²SCAN+SOC single point with band energies (30 atoms, 16 k-points, with a search for the band edges over many further k-points): 48 s on 16 vCPUs (Intel Xeon).", "Together these used 33 vCPU-minutes."]}}